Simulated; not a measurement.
{"formula": "NaIrAs", "space_group": "P4/nmm", "property": "electric field gradients and quadrupole couplings", "method": {"name": "r²SCAN", "program": "dft", "known_error": "These runs use's own PAW data, which differ from the ground state's."}, "notes": ["The gradients are for atoms at rest. Vzz is the tensor's principal value of largest size. A coupling is the size of eQVzz/h, for the isotope's tabulated quadrupole moment Q (Stone, IAEA, INDC(NDS)-0833, 2021).", "Spin–orbit coupling is left out, which can move the gradients at and beside Ir. In our tests it moved some heavy elements' by next to nothing, and Bi's in Bi₂Se₃ by over half."], "caution": "Some of these results are doubtful; see the notes after them.", "structure": {"origin_choice": 2, "cell": {"a": 4.053, "c": 6.973}, "sites": [["Na", "2c", 0.25, 0.25, 0.3439], ["Ir", "2a", 0.75, 0.25, 0], ["As", "2c", 0.25, 0.25, 0.7943]], "relaxed_in": "r²SCAN", "starting_structure": "a calculated one from the Alexandria database"}, "values": {"sites": {"Na": {"Vzz_1e21_V_per_m2": -0.73, "asymmetry": 0.0, "isotope": "23Na", "quadrupole_coupling_size_MHz": 1.84, "highest_NQR_line_MHz": 0.92}, "Ir": {"Vzz_1e21_V_per_m2": 5.03, "asymmetry": 0.0, "Vzz_axis": "along c", "isotope": "191Ir", "quadrupole_coupling_size_MHz": 99.3, "highest_NQR_line_MHz": 49.6}, "As": {"Vzz_1e21_V_per_m2": -7.9, "asymmetry": 0.0, "isotope": "75As", "quadrupole_coupling_size_MHz": 59.4, "highest_NQR_line_MHz": 29.7}}}, "ground_state": {"method": "r²SCAN", "program": "dft", "energy_above_hull_meV_per_atom": 20, "magnetic_order": "none"}, "notes_on_the_results": {"notes": ["By Löwdin's projections in the DFT code, Ir's d orbitals hold 8.14 electrons, and dxy + dx²−y² − (dxz + dyz)/2 − dz² is −0.17, with z along the axis of Vzz. These counts move charge from anions to cations, so they compare only between sites with like neighbours, and to about 0.03 electron. A positive imbalance makes Vzz more positive, but uneven p orbitals, which aren't counted, often outweigh it.", "The gradient at Ir is less sure than the known error says.", "At Na and As, a coarser mesh of k-points may change the gradient by up to a quarter, or by 0.04 × 10²¹ V/m² where it is small."]}, "run_times": {"this_property": ["r²SCAN single point with electric field gradients (6 atoms, 3,468 k-points): 1.9 min on 4 vCPUs (Intel Xeon).", "r²SCAN single point with electric field gradients on a coarser k-mesh as a check (6 atoms, 1,536 k-points): 24 s on 4 vCPUs (Intel Xeon).", "r²SCAN single point (6 atoms, 720 k-points): 21 s on 4 vCPUs (Intel Xeon).", "Together these used 11 vCPU-minutes."]}}